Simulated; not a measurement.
{"formula": "K4Ni3F10", "space_group": "I4/mmm", "property": "effective masses", "method": {"name": "r²SCAN+U without spin–orbit coupling or phonons, as the bare bands' conductivity masses, averaged over each edge's carriers at 300 K", "program": "The DFT code and BoltzTraP2 26.3.1"}, "notes": ["A carrier's mass is the harmonic mean over directions.", "The distance to the next band is the least at one k-point, among the states within 0.1 eV of the edge.", "The moments are held in their order, which a real crystal may have lost at 300 K. Another order, even of nearly the same energy, can halve or double a heavy mass.", "Values are capped at 50 mₑ. A heavier mass is only rough, and the interpolation's noise can make it far too light.", "These masses can depend strongly on the U, and with the same U two codes differed by a quarter in one of our tests. Real carriers in such a crystal may hop as small polarons, which are left out.", "The remaining notes are on the crystal's structure and ground state.", "In our tests on five chlorides and bromides, the gap in r²SCAN with a U was up to 1.5 eV too narrow. We have tested no fluoride, whose gap may be several eV too narrow.", "r²SCAN+U can choose the wrong magnetic order, or give one to a crystal that really has none."], "caution": "Some of these results are doubtful; see the notes after them.", "values": {"electron_mass_mₑ": 4.2, "electron_masses_by_direction_mₑ": {"in the ab plane": 2.8, "along c": "over 50"}, "electron_density_of_states_mass_mₑ": 5.9, "effective_density_of_conduction_states_at_300_K_per_cm3": 3.6e+20, "distance_to_the_next_conduction_band_of_its_spin_eV": 0.01, "hole_mass_mₑ": 43, "hole_masses_by_direction_mₑ": {"in the ab plane": 32, "along c": "over 50"}, "hole_density_of_states_mass_mₑ": 26, "effective_density_of_valence_states_at_300_K_per_cm3": 3.4e+21, "distance_to_the_next_valence_band_of_its_spin_eV": 0.0}, "structure": {"cell": {"a": 4.015, "c": 29.055}, "sites": [["K", "4e", 0, 0, 0.2975], ["K", "4e", 0, 0, 0.4315], ["Ni", "2a", 0, 0, 0], ["Ni", "4e", 0, 0, 0.1387], ["F", "4c", 0, 0.5, 0], ["F", "4e", 0, 0, 0.0691], ["F", "4e", 0, 0, 0.2073], ["F", "8g", 0, 0.5, 0.1377]], "relaxed_in": "r²SCAN+U (U = 2.4 eV on Ni)", "starting_structure": "a calculated one from the Alexandria database"}, "ground_state": {"method": "r²SCAN+U", "program": "dft", "energy_above_hull_meV_per_atom": 0, "magnetic_order": "antiferromagnetic"}, "notes_on_the_results": {"notes": ["Electrons: 2.82 mₑ in the ab plane and 2600 along c, with a harmonic mean of 4.22. Their density-of-states mass, with all bands and valleys, is 5.87 mₑ. At the edge's own wavevector, the next band of its spin lies 0.02 eV higher. Among the states within 0.1 eV of the edge, that vertical distance falls to about 0.01 eV.", "Holes: 31.6 mₑ in the ab plane and 150 along c, with a harmonic mean of 42.8. Their density-of-states mass, with all bands and valleys, is 26.3 mₑ. At the edge's own wavevector, the next band of its spin lies 0.01 eV lower. Among the states within 0.1 eV of the edge, that vertical distance falls to zero.", "The magnetic cell is twice as large as the crystal's primitive cell. That folds the bands, so the next band can be the same one, brought from another wavevector."], "on_the_method": {"known_error": "We have no test on magnets or on bands as narrow as its electrons' and holes', whose masses depend strongly on the functional and the U, and whose real carriers often hop as small polarons."}}, "run_times": {"this_property": ["r²SCAN+U single point with band energies, 7 runs (34 atoms, 80 k-points, spin-polarised): from 23 s (bands at 27 k-points) to 3.4 min (bands at 157 k-points) on 16 vCPUs, summing to 12 min.", "BoltzTraP2, band interpolation and Boltzmann transport (34 atoms, 40 bands, 152 irreducible k-points): 7 s on 4 vCPUs (AMD EPYC).", "Together these used 3.3 vCPU-hours."]}}